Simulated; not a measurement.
{"formula": "LaYMn4Ge4", "space_group": "P4/mmm", "property": "surface energy and work function", "of": {"face": "(1 0 0)", "terminations": ["YMn2Ge2, with LaMn2Ge2 at 2.08 Å beneath it as cut", "LaMn2Ge2, with YMn2Ge2 at 2.08 Å beneath it as cut"]}, "method": {"name": "r²SCAN on a slab", "program": "dft", "known_error": "In our r²SCAN tests on four faces of Fe and Ni, work functions were 0.25 to 1.0 eV too low, and Fe's mean surface energy matched measurement; other magnets' are untested."}, "notes": ["The slab was started in the crystal's magnetic order, and no other was tried at the face.", "The surface stress is rough: in our test on one face of a metal, it went from 0.8 to 1.9 N/m with the mesh and the thickness.", "The moments are sizes, for each element's outermost atoms, however deep those lie. Each is within a sphere whose radius is about 0.4 of its atom's shortest bond, so a change in that bond at the face changes the value by that alone.", "The cut breaks 8.8 La–Ge (3.23 Å), 8.8 Mn–Ge (2.51 to 2.54 Å), 8.8 Mn–Mn (2.94 Å), 8.8 Y–Ge (3.19 Å), 4.4 La–Mn (3.50 Å) and 4.4 Y–Mn (3.37 Å) bonds per nm², for the two new faces together.", "The slab's two sides differ, so its energy and stress are their means, and any pair of numbers is in the order of the terminations.", "The slab is bare and stoichiometric. A learned potential (PET-OMat) chose its cut and starting positions, from which r²SCAN relaxed it, with its middle held. A reconstruction may have been missed, and no other thickness was tried.", "The remaining notes are on the crystal's structure and ground state.", "r²SCAN can give a metal moments that are too large, or that the real one lacks, and can choose the wrong order.", "r²SCAN's large moments on Mn made several metals' volumes over 5% too large in our tests."], "values": {"mean_surface_energy_J_per_m2": 1.55, "work_function_eV": [4.17, 3.81], "mean_tensile_surface_stress_averaged_over_directions_N_per_m": 0.6, "outer_atoms_move_out_from_slab_middle_A": [{"Y": -0.3, "Mn": -0.01, "Ge": 0.06}, {"La": -0.11, "Mn": -0.11, "Ge": 0.04}], "moment_within_spheres_of_topmost_atoms_μB": [{"Mn": 3.88}, {"Mn": 3.81}], "their_moment_within_spheres_in_the_crystal_μB": [{"Mn": 3.61}, {"Mn": 3.61}]}, "structure": {"cell": {"a": 4.155, "c": 10.949}, "sites": [["La", "1a", 0, 0, 0], ["Y", "1d", 0.5, 0.5, 0.5], ["Mn", "4i", 0, 0.5, 0.2572], ["Ge", "2g", 0, 0, 0.386], ["Ge", "2h", 0.5, 0.5, 0.123]], "relaxed_in": "r²SCAN", "starting_structure": "a guess, made by putting other elements into another crystal's structure, and relaxing or resizing it with learned potentials", "slab": {"atoms": 60, "thickness_A": 12.5, "surface_cell": {"a": 4.15, "b": 21.9, "gamma": 90.0}}}, "ground_state": {"method": "r²SCAN", "program": "dft", "energy_above_hull_meV_per_atom": 0, "magnetic_order": "antiferromagnetic"}, "run_times": {"this_property": ["The learned potential PET-OMat, first guess at the structure, which DFT may not use (20 atoms): 7 s on 4 vCPUs (AMD EPYC).", "The learned potential PET-OMat, screening and relaxations of candidate slabs, 4 runs: from 29 s (at most 96 atoms, 1 face) to 2.3 min (at most 96 atoms, 8 faces) on 16 vCPUs (AMD EPYC), summing to 4.6 min.", "r²SCAN relaxation in a fixed cell, 4 runs (spin-polarised, cell with vacuum): from 1.9 min (20 atoms, 81 k-points, 5 steps) to 11 min (60 atoms, 18 k-points, 5 steps) on 16 vCPUs (Intel Xeon), summing to 21 min.", "r²SCAN single point, 8 runs (spin-polarised): from 92 s (20 atoms, 169 k-points, cell with vacuum) to 7.9 min (60 atoms, 39 k-points, cell with vacuum) on 16 vCPUs, summing to 29 min.", "Together these used 15 vCPU-hours.", "These runs were for 4 cuts of its faces together."]}}